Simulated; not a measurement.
{"formula": "Ag4Te2Se", "space_group": "C2/m", "property": "optical response and colour of a metal", "method": {"name": "r²SCAN", "program": "dft", "known_error": "In our tests on 21 metals, its reflectance near 633 nm missed the measured one by 4 percentage points in the median, but by 19 to 28 in copper, TiN and AuAl₂, and in an earlier test by 38 in VN."}, "notes": ["The spectrum is that of independent particles, without local fields or spin–orbit coupling. The free electrons' damping isn't calculated, but taken as 0.1 eV. The transitions between bands are smeared by 0.1 eV, and their lifetimes, which would smooth peaks and dips, are left out.", "A reflectance is a flat surface's at normal incidence, and the colour is that of its mirror reflection in daylight. They and ε are means over polarisations. The film is free-standing and has that mean ε, and the sunlight is AM1.5G. The sphere is far smaller than the wavelength, and a value for a range is a mean over photon energy. The dip is the lowest clear local minimum from 390 to 750 nm, and its place is only rough.", "r²SCAN puts the filled d bands of Ag too high, so any transitions from them begin too low, in a true metal by some tenths of an eV.", "The lowest plasmon is taken as the first energy at which ε₁ rises through zero with an ε₂ under 2, or under 5 if that zero is sharp. The strongest peak of energy loss can lie far higher. Over 8 eV ε₁ often grazes zero, so the plasmon can be many eV wide, and another zero could have counted. Its energy hasn't been tested against measurement.", "The remaining notes are on the crystal's structure and ground state.", "r²SCAN puts Cu's and Ag's filled d levels too high, so such a compound's gap is typically 0.6 to 1.1 eV too narrow, and can close."], "values": {"unscreened_plasma_energy_of_free_electrons_eV": 1.86, "least_unscreened_plasma_energy_over_polarisations_eV": 1.08, "polarisation_of_plasmon_and_onset": "in the direction in which the crystal conducts best", "lowest_plasmon_eV": 11.87, "interband_onset_eV": null, "reflectance_percent": {"450 nm": 35, "550 nm": 40, "633 nm": 41, "650 nm": 41}, "permittivity_at_633_nm": {"ε1": 5.4, "ε2": 11}, "dip_in_reflectance": {"wavelength_nm": 420, "reflectance_percent": 34}, "interband_ε2": {"0.5 eV": 6.8, "0.75 eV": 5.6, "1 eV": 7.3, "1.25 eV": 8.5, "1.5 eV": 12, "2 eV": 10, "3 eV": 8.3, "5 eV": 8.2}, "colour_CIELAB": {"L*": 70, "a*": -1, "b*": 5, "C*": 5}, "sunlight_absorbed_by_an_opaque_piece_percent": 62, "daylight_through_a_10_nm_film_percent": 43, "width_of_hyperbolic_range_eV": 0.1, "absorption_of_a_small_sphere_in_water_um2_per_um3": {"400 to 700 nm": 11, "700 to 1350 nm": 3.3}, "mean_interband_ε2_from_800_to_2500_nm": 7.8}, "structure": {"cell": {"a": 12.485, "b": 4.528, "c": 7.283, "beta": 124.65}, "sites": [["Ag", "4i", 0.1652, 0, 0.8715], ["Ag", "4i", 0.3604, 0, 0.7832], ["Te", "4i", 0.3603, 0, 0.3871], ["Se", "2a", 0, 0, 0]], "relaxed_in": "r²SCAN", "starting_structure": "a calculated one from the Alexandria database"}, "ground_state": {"method": "r²SCAN", "program": "dft", "energy_above_hull_meV_per_atom": 38, "magnetic_order": "none"}, "notes_on_the_results": {"notes": ["The free electrons' plasma energy is 1.86 eV (2.3 nearly perpendicular to the bc plane, 2.0 along b and 1.1 at 8° from c). The plasmon is given for light polarised in the direction in which the crystal conducts best. That polarisation's ε₁ first rises through zero at 0.53 eV, but with an ε₂ of 15 that is too damped to count as a plasmon. The lowest zero that is sharp, or has little loss, is the plasmon at 11.87 eV.", "Up to 8 eV, the mean ε₂ of the transitions between bands has local peaks of 14 at 1.8 eV and 13 at 3.8 eV. For light polarised in the direction in which the crystal conducts best, the ε₂ of the transitions between bands is already over 1 at 0.3 eV, the lowest energy that is looked at, so no onset is given. A clear window, in which it stays under 1 just above the plasmon, is looked for only where the plasmon lies under 5 eV.", "At 633 nm, by axis, ε is −5.9 + 24i nearly perpendicular to the bc plane, 9.4 + 5.1i along b and 13 + 3.5i at 4° from c. Depending on the polarisation, the reflectance runs from 30 to 61%, a contrast of 32 points by the unrounded values.", "Between 0.5 and 5 eV, a small sphere of it in water absorbs with its most prominent peak at 2.74 eV, where its cross-section for each volume is 16 μm² per μm³ and ε is 0.49 + 7.6i for the polarisation that absorbs most. By 5 eV that cross-section has risen further, to 59. The sphere's plasmon needs ε₁ near −3.5 and a small ε₂.", "From 0.39 eV to 0.49 eV the crystal is hyperbolic: ε₁ is negative for one polarisation and positive for another, and in both larger in size than ε₂. The loss matters least at 0.40 eV, where ε is −18 + 14i along b and 5.2 + 3.9i at 3° from c. Its lower end is set by the positive ε₁, and just beyond it ε is 4.4 + 4.5i at 4° from c. Its upper end is set by the negative ε₁, and just beyond it ε is −8.0 + 8.4i along b."]}, "run_times": {"this_property": ["r²SCAN single point with independent-particle optics (7 atoms, 360 k-points, 111 bands, k·p interpolation between the k-points): 1.9 min on 4 vCPUs (AMD EPYC)."]}}